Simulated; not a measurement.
{"formula": "Y2MgFeC", "space_group": "P4/mmm", "property": "magnetocrystalline anisotropy and orbital moments", "method": {"name": "r²SCAN with spin–orbit coupling, in the projected form, by second variation, summed by tetrahedra", "program": "dft", "known_error": "On 20 ferromagnetic metals in our tests, given their measured structures and orders, it had the measured easy direction for 16 and the anisotropy constant within a factor of two for 10, but another order can reverse its sign. r²SCAN has no unique form for spins that can tilt. On 60 random magnets with small cells, in the DFT code but with smearing, older PAW data and coarser k-meshes, the spin–orbit part in its multicollinear form, which we trust less, differed from the projected form's by a median of 21%, and had the other sign for 6. In the projected form, second variation came within 10% of self-consistent runs for 56 of the 58 of those that had both."}, "notes": ["In the calculated order, spins are opposed in all of the Fe–Fe pairs at 3.79 Å and in none at 5.07 Å. The real crystal's pattern can be another.", "The anisotropy is for 0 K, and includes the dipolar energy. We haven't tested the orbital moments against measurements.", "The remaining notes are on the crystal's structure and ground state.", "r²SCAN puts the magnetic metals Cr, Fe and Co too low in energy beside many of their compounds, so one that has been made can seem unstable, most of all where that element is among its competing phases.", "r²SCAN can give a metal moments that are too large, or that the real one lacks, and can choose the wrong order."], "structure": {"cell": {"a": 5.069, "c": 3.791}, "sites": [["Y", "2e", 0, 0.5, 0.5], ["Mg", "1a", 0, 0, 0], ["Fe", "1c", 0.5, 0.5, 0], ["C", "1d", 0.5, 0.5, 0.5]], "relaxed_in": "r²SCAN", "starting_structure": "a calculated one from the Open Quantum Materials Database"}, "values": {"anisotropy_constant_MJ_per_m3": 0.045, "anisotropy_energy_meV_per_magnetic_atom": 0.027, "easy_axis": "c", "direction_is_clear_of_the_k_point_error": true, "orbital_moments_μB": {"spins along c": {"Fe": 0.061}, "spins along a": {"Fe": 0.03}}}, "ground_state": {"method": "r²SCAN", "program": "dft", "energy_above_hull_meV_per_atom": 57, "magnetic_order": "antiferromagnetic"}, "notes_on_the_results": {"notes": ["Spin–orbit coupling is added to the collinear state by second variation. In r²SCAN the spin moments within atomic spheres are Mg ±0.05, Fe ±2.03 μB.", "The easy axis is c. Spins at right angles to it, along a, cost 0.0271 meV per magnetic atom more, so K = 0.045 MJ/m³, to within about 0.006 from the k-points and how they are summed.", "In meV per magnetic atom, the energy along a less that along c is made of +0.0365 from spin–orbit coupling in second variation with smearing, +0.0028 from removing the smearing and −0.0122 from the dipolar fields between the atoms (without a sample's shape). Half the change in each element's spin–orbit energy is Y −0.0379, Mg +0.0053, Fe +0.0673, C −0.0013. That splits what two elements cause together equally between them, and would add up to the first part if second order were exact.", "Orbital moments are means over a site's atoms, projected on orthogonalised (Löwdin) atomic orbitals, in second variation, and positive where parallel to the atom's spin.", "The dipolar part is summed over the spin density of the run without spin–orbit coupling. It leaves out each atom's field on itself, taking an atom to be all the points that lie nearest to it. With touching spheres as the atoms, it would be −0.0204 meV per magnetic atom, in place of −0.0122.", "In its projected form, r²SCAN sees the spin density only along the direction that is being tested, so a tilt of the spins away from that direction has no exchange field.", "The finest k-mesh has 1,728 points. The directions' energies are summed on it by tetrahedra, which have no smearing but converge more slowly with the k-mesh. The density, the spin and orbital moments and the elements' shares have a Gaussian smearing of 0.1 eV. The PAW data and the cutoff, of 561 eV, are the defaults of the DFT code."]}, "run_times": {"this_property": ["r²SCAN single point (10 atoms, 216 k-points, spin-polarised): 15 s on 4 vCPUs (Intel Xeon).", "NumPy and SciPy, dipolar sum over the spin density: 6 s on 4 vCPUs (Intel Xeon).", "r²SCAN single point with force-theorem magnetic anisotropy, continued from the converged state (10 atoms, 216 k-points, 1,728-point k-mesh for the non-self-consistent bands, spin-polarised): 1.9 min on 4 vCPUs (Intel Xeon).", "Together these used 9.0 vCPU-minutes."]}}